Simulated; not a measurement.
{"formula": "Nb9MoO25", "space_group": "C2", "property": "magnetic moments under pressure", "method": {"name": "r²SCAN+U (U = 2.7 eV on Mo), from cells of slightly less and more volume with the shape and atoms relaxed, at 0 K", "program": "dft", "known_error": "In our tests of r²SCAN on three strongly magnetic metals, the net moment's fall with pressure was within 12% of the measured one in two of them, but three times too small in YFe₂, and in 29 crystals whose d ln m/d ln V was 1 or more, another meta-GGA found no magnetic order in half, and typically differed by a factor of two in the rest."}, "notes": ["The remaining notes are on the crystal's structure and ground state.", "r²SCAN+U can choose the wrong magnetic order, or give one to a crystal that really has none."], "caution": "The crystal's structure or ground state is in some doubt; see the notes after the results.", "values": {"log_moment_slope_with_log_volume": null, "hydrostatic_bulk_modulus_GPa": 161}, "structure": {"cell": {"a": 22.481, "b": 3.821, "c": 15.897, "beta": 135}, "sites": [["Nb", "2a", 0, 0, 0], ["Nb", "4c", 0.0971, 0.9725, 0.3181], ["Nb", "4c", 0.124, 0.9639, 0.807], ["Nb", "4c", 0.183, 0.476, 0.559], ["Nb", "4c", 0.2209, 0.9678, 0.1238], ["Mo", "2b", 0, 0.2199, 0.5], ["O", "2a", 0, 0.479, 0], ["O", "4c", 0.0154, 0.9693, 0.7365], ["O", "4c", 0.0498, 0.9753, 0.1672], ["O", "4c", 0.0568, 0.4707, 0.4827], ["O", "4c", 0.074, 0.9693, 0.6308], ["O", "4c", 0.1112, 0.472, 0.3634], ["O", "4c", 0.1173, 0.9722, 0.0675], ["O", "4c", 0.1484, 0.4675, 0.8072], ["O", "4c", 0.1588, 0.9724, 0.5104], ["O", "4c", 0.1768, 0.9683, 0.9636], ["O", "4c", 0.2132, 0.9711, 0.39], ["O", "4c", 0.2211, 0.4701, 0.7057], ["O", "4c", 0.2478, 0.9681, 0.859]], "relaxed_in": "r²SCAN+U (U = 2.7 eV on Mo)", "starting_structure": "a guess, made by putting other elements into another crystal's structure, and relaxing or resizing it with learned potentials"}, "ground_state": {"method": "r²SCAN+U", "program": "dft", "energy_above_hull_meV_per_atom": 15, "magnetic_order": "ferromagnetic", "kind_of_order_is_decided_in_this_method": false}, "notes_on_the_results": {"notes": ["With 2% less and more volume (steps of 0.02 in ln V), and the shape and atoms relaxed, in the same magnetic order, the pressure changes by +3.33 and −3.11 GPa, which is a bulk modulus of 161 GPa. Each 1% of volume changes a by 0.39%, b by 0.22% and c by 0.39%, and the angles too.", "The moments are too weak for a slope, at 0.038 μB per atom. From the squeezed cell to the stretched one, the integral of the spin density's size is 0.034, 0.038 and 0.040 μB per atom.", "The remaining notes are on the crystal's structure and ground state.", "The ground state's Fermi level lies about 0.2 eV above a gap of about 2.7 eV, with 1 electron between them for every 35 atoms. A functional without exact exchange, or a high symmetry, can spread out a carrier that the real crystal traps.", "The crystal comes out as a metal with its U, which suits insulators: a U favours moments, and an order of charges or orbitals that would open a gap can be missed."]}, "run_times": {"this_property": ["r²SCAN+U relaxation in a fixed cell, 7 runs (35 atoms, 240 k-points, spin-polarised): from 4.6 min (8 steps) to 8.3 min (7 steps) on 16 vCPUs, summing to 44 min."]}}